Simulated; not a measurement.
{"step": "Al(CH3CH(CH2)CH3)2F* → Al(CH3CH(CH2)CH3)F* + CH3CH(CH2)CH3*", "abbreviations": {"CH3CH(CH2)CH3": "isobutyl, C4H9"}, "face": "D0₂₃-ZrAl₃(110)", "about": "Part of a network of reactions for the thermal atomic layer deposition of ZrAl3 on itself. The slab was cut from the crystal at rev-vdW-DF2's lattice (a = 4.007, c = 17.296 Å), and is 8.6 Å thick, with its lowest 57% of atoms held and Al outermost. In rev-vdW-DF2 it had the lowest surface energy of 26 endings of 5 low-index faces that aren't polar, each in its smallest cell, at chemical potentials midway between those of the film's equilibria with its two neighbouring solids. In rev-vdW-DF2's tests of this slab with Cl, CO and an adatom, a finer k-mesh than the energies' moved an energy of adsorption by up to 0.03 eV (1.9%), a wider cell (where the site was the same) by 0.01 eV (0.7%), and more held layers by 0.05 eV (3.6%), where the percentages are of those energies' mean size. The film is taken to be this form of the crystal, though it may grow in another, or be amorphous.", "method": "Plane-wave PAW DFT in our DFT code. rev-vdW-DF2 made the structures and vibrations, from starts that learned potentials proposed, and r²SCAN+rVV10, optB88-vdW and RPBE are single points on those structures. optB88-vdW is close kin to rev-vdW-DF2, so their agreement shows little, and RPBE has no dispersion, so it binds large fragments too weakly. A star marks what is adsorbed. Each fragment is alone in its cell on a clean face, where a film that grows is crowded and rough. Energies are electronic, with no zero-point energy unless they say so. The slab is Al110Zr30, with its lowest 80 atoms held, in a cell of 2.45 nm² by 27.5 Å, with a dipole correction. Its k-mesh is 2×2 shifted for structures and 2×2 shifted for energies, which are extrapolated from a Gaussian smearing of 0.2 eV. Each energy had a search for lower electronic states. rev-vdW-DF2's also tested for a magnet, and the other methods have spin only where it found one. Wavenumbers are with the slab held still, so by the reduced mass the stretch of a bond to one of its atoms is too low, by up to about half where that atom is much the lighter. Reactants and products are each at their lowest found, and apart, from runs that aren't among those timed here. Free molecules and solids were relaxed in rev-vdW-DF2 too, in cells and meshes of their own, and each method has one cutoff for them and the slab. Atoms count as bonded within 1.22 times the sum of their covalent radii plus 0.1 Å, and hollows of different stacking aren't told apart.", "search": "The learned potential PET-MAD began 18 scans and 40 guesses with the bonds half made, and refined the lowest, which it also tried at 24 other places. Another learned potential climbed from 32 copies of the lowest tops. DFT tried 2 of the lowest paths, and a lower one may exist. Moves between sites and conformers are taken to be faster than the step. One calculator jumped between all these structures, which is the likely cause of any warning on its trajectory's energy.", "known_errors": ["Against 15 barriers of small molecules on Ru, Rh, Ir and NiAl, derived from measurements (three are those of functionals that match molecular beams, one of them RPBE), the mean absolute error was 0.41 eV (46% of the mean size) in rev-vdW-DF2, 0.50 (55%) in r²SCAN+rVV10, 0.35 (39%) in optB88-vdW and 0.16 (18%) in RPBE. On average rev-vdW-DF2 put the 7 from the gas 0.56 eV (77%) too low, the 5 splittings on the surface 0.29 eV (31%) too low and the 3 recombinations 0.28 eV (22%) too high. In rev-vdW-DF2, 29 differences between them of over 0.2 eV (0.87 on average) were 58% off, and 86% had the right sign. So rev-vdW-DF2 missed our pass mark (0.2 eV and 25%, with differences under 50% off and 85% right in sign). RPBE met it. Trends between faces are barely tested. No measured case had a halogen, a precursor or a large ligand, or was on Mo or a silicide.", "In all 26 whole reactions that were checked against tabulated enthalpies (of metal halides, carbonyls and RuO₄), all four methods put the way from the gaseous precursor to the film too far uphill, by a mean 1.6 to 1.9 eV a molecule (47% to 57% of the mean size). Their spread doesn't show this error, and how it's shared among the steps is unknown.", "A random 162 steps were searched again on PET-MAD alone, about three times as hard and from another seed. In rev-vdW-DF2 its top was over 0.1 eV lower (about 14% of a typical barrier) in 24, and that much higher in 11. Only 10 of the lower ones were converged saddles that lead to the products, and those were at most 0.5 eV lower.", "As a test of the program alone, VASP made r²SCAN+rVV10 single points on the same structures for 1099 steps of smaller fragments without spin. Its barriers differed from our DFT code's by a mean 0.004 eV (0.6% of their mean size), and by at most 0.03."], "outcome": "The top is a saddle that was converged on DFT's forces, with a negative curvature along its mode. DFT relaxations from its two sides gave the structures before and after it. Those could stop at 0.05 eV/Å, so either may be a shelf and no true minimum.", "top_above_the_reactants_eV": {"rev-vdW-DF2": 0.02, "r²SCAN+rVV10": 0.03, "optB88-vdW": 0.02, "RPBE": 0.0, "range": "0.03 eV, of values near zero (0.01 eV without RPBE)"}, "top_above_the_free_molecule_eV": {"rev-vdW-DF2": -1.76, "r²SCAN+rVV10": -1.95, "optB88-vdW": -1.8, "RPBE": -0.42, "range": "1.53 eV, 103% of their mean size (0.19 eV without RPBE)", "signs": "agree"}, "reaction_energy_eV": {"rev-vdW-DF2": -0.15, "r²SCAN+rVV10": -0.05, "optB88-vdW": -0.14, "RPBE": -0.35, "range": "0.30 eV, 174% of their mean size (0.10 eV without RPBE)", "signs": "agree"}, "rates": {"about": "By transition-state theory, at kT/h over the highest in free energy of the top and the two sides, with no tunnelling, diffusion or count of equivalent paths. Where two fragments meet, a constant is per site, and is to be multiplied by both coverages. The adsorbate's atoms vibrate harmonically on a rigid slab, with imaginary modes and those under 50 cm⁻¹ raised to that, which understates the entropy of what is loosely bound.", "°C": [200, 300, 400], "forward": {"rev-vdW-DF2_zero_point_change_to_the_top_eV": -0.01, "rev-vdW-DF2_prefactor_over_the_top_at_300_°C_per_s": "2.5e+12", "log10_rate_constant_per_s": {"rev-vdW-DF2": [12.3, 12.3, 12.4], "r²SCAN+rVV10": [12.1, 12.2, 12.2], "optB88-vdW": [12.3, 12.3, 12.3], "RPBE": [12.5, 12.5, 12.5], "range": [0.4, 0.3, 0.3], "range_without_RPBE": [0.2, 0.1, 0.2]}}, "backward": {"rev-vdW-DF2_zero_point_change_to_the_top_eV": 0.02, "rev-vdW-DF2_prefactor_over_the_top_at_300_°C_per_s": "7.3e+11", "log10_rate_constant_per_s": {"rev-vdW-DF2": [10.0, 10.3, 10.5], "r²SCAN+rVV10": [10.8, 11.0, 11.1], "optB88-vdW": [10.0, 10.3, 10.5], "RPBE": [7.9, 8.6, 9.1], "range": [2.9, 2.4, 2.0], "range_without_RPBE": [0.8, 0.7, 0.6]}}, "from_the_gas": {"about": "Of an ideal gas that is trapped at every collision, and then either leaves or takes this step, on 15 sites a nm².", "collisions_per_site_and_s_at_10_Pa": [6400.0, 5800.0, 5300.0], "log10_chance_per_collision": {"rev-vdW-DF2": [0.0, 0.0, 0.0], "r²SCAN+rVV10": [0.0, 0.0, 0.0], "optB88-vdW": [0.0, 0.0, 0.0], "RPBE": [-2.6, -3.2, -3.6], "range": [2.6, 3.2, 3.6], "range_without_RPBE": [0.0, 0.0, 0.0]}}}, "in_rev-vdW-DF2": {"apart": {"Al(CH3CH(CH2)CH3)2F*": "Al to 3 Al and 1 Zr; C to 1 Al; F to 1 Al", "Al(CH3CH(CH2)CH3)F*": "Al to 4 Al and 1 Zr; F to 1 Al", "CH3CH(CH2)CH3*": "C to 1 Al"}, "along_the_path": {"before": {"eV_against_the_top_on_the_structures_mesh": -0.02, "parting_Al1–C2_Å": 2.19, "bonded": "Al to 3 Al and 1 Zr; C to 1 Al; F to 1 Al"}, "top": {"eV_against_the_top_on_the_structures_mesh": 0.0, "parting_Al1–C2_Å": 2.43, "bonded": "Al to 3 Al and 1 Zr; C to 1 Al; F to 1 Al"}, "after": {"eV_against_the_top_on_the_structures_mesh": -0.14, "parting_Al1–C2_Å": 3.47, "bonded": "Al to 3 Al and 1 Zr; C to 1 Al; F to 1 Al"}}, "at_the_top": {"bonds_to_the_slab_Å": {"Al1–Al(s)": [2.7, 2.93, 3.1], "Al1–Zr(s)": [2.89], "C2–Al(s)": [2.16], "F28–Al(s)": [1.89]}, "own_bonds_Å": {"Al1–C2": 2.43, "C2–C5": 1.55, "C5–C7": 1.53, "C5–C11": 1.53, "Al1–C15": 1.99, "C15–C18": 1.54, "C18–C20": 1.53, "C18–C24": 1.53, "Al1–F28": 1.89}, "bader_charge_e": -1.14, "bader_charges_e": {"Al1": 1.38, "C2": -0.81, "C5": 0.08, "C7": 0.03, "C11": 0.01, "C15": -0.66, "C18": 0.08, "C20": 0.02, "C24": 0.02, "F28": -0.97}, "work_function_eV": {"clean": 4.21, "with_it": 4.08}, "d_band_centre_of_the_bonded_atoms_when_clean_eV": 1.24, "largest_move_of_a_slab_atom_Å": 0.23, "wavenumbers_cm-1": "74i 48 52 59 61 78 81 98 107 145 158 178 193 209 219 246 247 276 280 320 350 365 381 395 413 425 495 555 608 638 797 808 890 903 918 929 939 944 975 998 1045 1052 1142 1143 1154 1158 1180 1187 1296 1300 1304 1326 1340 1343 1360 1362 1371 1385 1421 1430 1434 1435 1445 1446 1447 1451 2832 2844 2870 2893 2902 2908 2916 2921 2921 2927 2959 2961 2981 2986 2987 2989 2993 3001", "structure_Å": "Al1 0.00 0.00 1.38; C2 1.97 1.03 2.36; H3 1.19 1.70 2.77; H4 2.85 1.70 2.34; C5 2.29 -0.07 3.40; H6 1.43 -0.76 3.50; C7 2.51 0.56 4.77; H8 2.70 -0.20 5.54; H9 3.38 1.24 4.75; H10 1.64 1.15 5.09; C11 3.49 -0.92 2.99; H12 4.39 -0.29 2.85; H13 3.74 -1.66 3.77; H14 3.30 -1.48 2.06; C15 -1.27 0.25 2.89; H16 -1.89 -0.68 2.82; H17 -0.74 0.16 3.86; C18 -2.21 1.47 2.92; H19 -2.55 1.68 1.88; C20 -3.47 1.19 3.75; H21 -3.20 0.98 4.80; H22 -4.02 0.32 3.36; H23 -4.15 2.06 3.74; C24 -1.49 2.71 3.44; H25 -0.62 2.98 2.83; H26 -2.16 3.59 3.45; H27 -1.14 2.55 4.47; F28 0.31 -1.85 1.58; Zr(s) -0.11 0.20 -1.51; Al(s) -0.24 2.73 -0.07; Al(s) 2.14 1.16 0.21; Al(s) 0.02 -2.48 -0.17"}}, "notes": ["Whatever has over nine atoms other than H is in a wider cell than the rest. Each energy is taken against its own cell's clean slab.", "No barrier was sought between the gas and its adsorbed state."], "run_times": ["a search for a fragment's poses with the learned potential PET-MAD (168 atoms): 1,403 s on 16 vCPUs (AMD EPYC).", "a search for a step's saddles with the learned potential PET-MAD (168 atoms): 3,526 s on 16 vCPUs (AMD EPYC).", "rev-vdW-DF2 search for a saddle and its ends in our DFT code, with the learned potential PET-MAD choosing the steps (168 atoms): 1,821 s on 16 vCPUs (Intel Xeon).", "rev-vdW-DF2 relaxation of a slab in our DFT code (140 atoms): 65 s on 16 vCPUs (AMD EPYC).", "rev-vdW-DF2 single point on a slab in our DFT code, with a search for lower electronic states, 3 runs (140 to 168 atoms): 54 to 376 s each on 16 vCPUs (AMD EPYC).", "r²SCAN+rVV10 single point on a slab in our DFT code, with a search for lower electronic states, 2 runs (140 to 168 atoms): 318 to 536 s each on 16 vCPUs (Intel Xeon).", "optB88-vdW single point on a slab in our DFT code, with a search for lower electronic states, 2 runs (140 to 168 atoms): 87 to 147 s each on 16 vCPUs (Intel Xeon).", "RPBE single point on a slab in our DFT code, with a search for lower electronic states, 2 runs (140 to 168 atoms): 33 to 74 s each on 16 vCPUs (AMD EPYC, Intel Xeon).", "searches for saddles and their ends with a learned potential, and not DFT (168 atoms): 40 s on one shared H100.", "rev-vdW-DF2 force constants of an adsorbate by finite differences in our DFT code, 5 runs (168 atoms): 1,446 to 2,182 s each on 16 vCPUs (AMD EPYC, Intel Xeon)."]}